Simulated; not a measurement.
{"formula": "CaZrP", "space_group": "P4/nmm", "property": "orbital make-up of the electronic states", "method": {"name": "r²SCAN, with Löwdin's projections of the states", "program": "our DFT code", "known_error": "In our tests on 61 crystals, our DFT code and VASP agreed within 0.05 eV on a centre and 1 point on a share nine times in ten, but another choice of orbitals often changes a share by 10 to 60% of itself, and typically moves a centre by 0.1 eV, or by 0.3 for an early metal's d and 0.7 for a metal's p."}, "notes": ["Our DFT code projects the states on free atoms' orbitals, made orthogonal by Löwdin's method, and our own script averages over energy, so counts and shares are approximate.", "A shell's centre is the mean energy of the middle 80% of its filled states, over all its element's atoms, and its marks are the means around their 10% and 90% points. Its count includes its share of the bonds, so a formally empty shell has one too.", "Energies are from the Fermi level, and states are counted down to −17 eV. A shell may have gaps between its marks, so its centre is a mean and needn't be a level. Weight in a distant band can pull a mark far out, and the centre too.", "Densities of states are of both spins, and are converged to about 5%, except beside narrow peaks and in dips. Those at the Fermi level are averaged over about 0.1 eV, so beside a steep edge they take in its tail.", "The rest of the states lies in shells that aren't named, such as most elements' outer s, or in no orbital, as between the atoms. Most metals' empty p shells aren't projected on, so their neighbours' counts and shares take in part of that weight.", "The empty d shell of Ca is projected on for the shares, and not for the counts.", "The d shell of Ca is wide enough to take in part of the neighbours' states, so its weight at the Fermi level can be too high."], "structure": {"origin_choice": 2, "cell": {"a": 4.137, "c": 7.745}, "sites": [["Ca", "2c", 0.25, 0.25, 0.3521], ["Zr", "2a", 0.75, 0.25, 0], ["P", "2c", 0.25, 0.25, 0.7496]], "relaxed_in": "r²SCAN", "starting_structure": "a calculated one from the Alexandria database"}, "values": {"filled_shells": {"Zr 4d": {"electrons_per_atom": 3.3, "centre_eV": -1.62, "lower_mark_eV": -5.1, "upper_mark_eV": -0.4}, "P 3p": {"electrons_per_atom": 4.4, "centre_eV": -3.4, "lower_mark_eV": -4.5, "upper_mark_eV": -2.0}}, "states_at_the_fermi_level_per_eV_per_atom": 0.26, "mean_states_per_eV_per_atom_in_ranges_from_the_fermi_level": {"−1.5 to 0 eV": 0.67, "−0.3 to 0 eV": 0.33, "0 to 0.3 eV": 0.24, "0 to 1.5 eV": 0.58}, "shares_at_the_fermi_level_percent": {"Zr 4d": 73, "Ca 3d": 15, "P 3p": 3, "the rest": 8}, "states_at_the_fermi_level_per_eV_per_atom_of_its_element": {"Ca 3d": 0.12, "Zr 4d": 0.56, "P 3p": 0.025}}, "ground_state": {"method": "r²SCAN", "program": "our DFT code", "energy_above_hull_meV_per_atom": 97, "magnetic_order": "none"}, "notes_on_the_results": {"notes": ["Within 1.5 eV of the Fermi level the density of states, per eV and atom and averaged over about 0.1 eV, is highest (1.47) at −0.80 eV. It stays above half of that from −0.97 to −0.48 eV. Within 1.5 eV of the Fermi level it is lowest (0.050) at the lower end of that range."]}, "run_times": {"this_property": ["Our DFT code, r²SCAN single point with density of states, 2 runs (6 atoms, 405 k-points, 2,304-point k-mesh for the density of states): 35 to 37 s each on 4 vCPUs (Intel Xeon).", "Of these, the runs added for the analysis of the shells (methods run: r²SCAN) used 2.5 vCPU-minutes.", "Of these, the runs added for the analysis of the Fermi level (methods run: r²SCAN) used 2.3 vCPU-minutes.", "A calculation may also rest on runs that weren't added for it."]}}